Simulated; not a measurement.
{"formula": "MgIr3", "space_group": "Imm2", "property": "plasma frequency and Fermi velocity", "method": {"name": "r²SCAN", "program": "The DFT code and BoltzTraP2 26.3.1", "known_error": "In our tests on 28 metals, its plasma frequencies missed the measured ones by 13% in the median and were mostly too high, most of all in the magnets Fe and FeSn, at 1.7 and 2.6 times the measured."}, "notes": ["BoltzTraP2 interpolated the bands from 560 irreducible k-points. The sums over the Fermi surface are at 300 K, without spin–orbit coupling. The plasma frequency is Drude's, unscreened. All electrons are taken to have one mean free path λ, which isn't calculated. Correlations that make electrons heavier are left out."], "values": {"plasma_frequency_eV": 5.69, "rms_fermi_velocity_1e5_m_per_s": 6.42, "resistivity_times_mean_free_path_1e-16_ohm_m2": 10.3, "lowest_plasma_frequency_eV": 3.81, "highest_plasma_frequency_eV": 7.39, "resistivity_times_mean_free_path_along_best_axis_1e-16_ohm_m2": 6.49, "resistivity_times_mean_free_path_along_worst_axis_1e-16_ohm_m2": 20.3}, "structure": {"cell": {"a": 2.748, "b": 8.797, "c": 4.761}, "sites": [["Mg", "2a", 0, 0, 0], ["Ir", "2b", 0, 0.5, 0.0154], ["Ir", "4d", 0, 0.2444, 0.3267]], "relaxed_in": "r²SCAN", "starting_structure": "a calculated one, made by putting other elements into a structure from the Materials Project or the Crystallography Open Database and relaxing it with the learned potential PET-OMat"}, "ground_state": {"method": "r²SCAN", "program": "dft", "energy_above_hull_meV_per_atom": 0, "magnetic_order": "none"}, "notes_on_the_results": {"notes": ["The plasma frequency is 7.39 eV along a, 5.31 along c and 3.81 along b, with a root mean square of 5.69. On their own k-mesh, these sums have 0.43 states per eV and atom at the Fermi level.", "The resistivity times λ is 6.49 × 10⁻¹⁶ Ω m² along a, 11.4 along c and 20.3 along b, with a harmonic mean of 10.3."]}, "run_times": {"this_property": ["r²SCAN single point with band energies, 3 runs (4 atoms, 768 k-points): from 16 s (bands at 221 k-points) to 22 s (bands at 560 k-points) on 4 vCPUs (AMD EPYC), summing to 56 s.", "BoltzTraP2, band interpolation and Boltzmann transport, 2 runs (4 atoms, 6 bands): 10 s (221 irreducible k-points) and 10 s (560 irreducible k-points) on 4 vCPUs (AMD EPYC).", "Together these used 5.1 vCPU-minutes."]}}